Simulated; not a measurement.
{"formula": "Ba2GdNpO6", "space_group": "Fm-3m", "property": "Bader charges", "method": {"name": "r²SCAN+U (U = 1 eV on Np), with Bader's analysis of the density", "program": "our DFT code", "known_error": "In our tests on over 100 crystals, our DFT code's and VASP's mean charges of an element differed by 0.01 e in the median, and by about 0.3 e at most, in perchlorates, where our DFT code's match a calculation with all the electrons."}, "notes": ["A Bader charge is not an oxidation state: in a salt it's usually smaller, and in an alloy it also counts how the atoms share the space.", "Our own script averages the atoms' charges, and gives any maximum of the density on a bond between two like atoms of a non-metal or metalloid to those atoms.", "The values leave out spin–orbit coupling.", "The remaining notes are on the crystal's structure and ground state.", "The ground state's moments on neptunium are the spins alone, without the orbital moments that spin–orbit coupling brings. The real moments on neptunium, and their order, may be quite different, or they may vanish.", "With spin–orbit coupling a gap in r²SCAN+U is usually too narrow, so it needn't be nearer the real one than the gap without.", "r²SCAN+U can choose the wrong magnetic order, or give one to a crystal that really has none."], "caution": "The crystal's structure or ground state is in some doubt; see the notes after the results.", "values": {"mean_charges_e": {"Ba": 1.6, "Gd": 2.12, "Np": 2.64, "O": -1.33}, "mean_basin_volumes_Å3": {"Ba": 25.0, "Gd": 13.8, "Np": 14.5, "O": 15.2}}, "structure": {"cell": {"a": 8.784}, "sites": [["Ba", "8c", 0.25, 0.25, 0.25], ["Gd", "4a", 0, 0, 0], ["Np", "4b", 0.5, 0.5, 0.5], ["O", "24e", 0.2571, 0, 0]], "relaxed_in": "r²SCAN+U (U = 1 eV on Np)", "starting_structure": "a guess, made by putting other elements into another crystal's structure, and relaxing or resizing it with learned potentials"}, "ground_state": {"method": "r²SCAN+U", "program": "our DFT code", "energy_above_hull_meV_per_atom": 3, "magnetic_order": "ferromagnetic", "kind_of_order_is_decided_in_this_method": false}, "notes_on_the_results": {"notes": ["The remaining notes are on the crystal's structure and ground state.", "The magnetic order is undecided, since the lowest states are too close to rank with confidence.", "The gap depends on the order: in r²SCAN+U and on the same k-points, another state, with opposed spins and no net moment, has a gap that is 0.21 eV wider.", "An order of the f orbitals strains the crystal by up to 0.3% and shifts atoms by up to 0.04 Å, which is averaged out in the structure that is given."]}, "run_times": {"this_property": ["Our DFT code, r²SCAN+U single point with Bader charges (10 atoms, 8×8×8 k-mesh, spin-polarised): 29 s on 16 vCPUs (AMD EPYC)."]}}